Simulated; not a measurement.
{"formula": "K2SrMnCl6", "space_group": "P2_1/c", "property": "orbital make-up of the electronic states", "method": {"name": "r²SCAN+U+rVV10 (U = 1.7 eV on Mn), with Löwdin's projections of the states", "program": "our DFT code", "known_error": "In our tests on eleven compounds of Cr to Ni, VASP's U, which acts on other orbitals than our DFT code's, gave the d states 1 to 9 points more of the valence edge, in one made the lowest empty state another band's, and moved the d states' centre up by up to 0.4 eV and the anion's p down by up to 0.6 in the five where those were compared, while another choice of orbitals often changes a share by 10 to 60% of itself."}, "notes": ["Our DFT code projects the states on free atoms' orbitals, made orthogonal by Löwdin's method, and our own script averages over energy, so counts and shares are approximate.", "A shell's centre is the mean energy of the middle 80% of its filled states, over all its element's atoms, and its marks are the means around their 10% and 90% points. Its count includes its share of the bonds, so a formally empty shell has one too.", "Energies are from the valence-band top, and states are counted down to −12 eV, or −17 for K 3p and Cl 3p. A shell may have gaps between its marks, so its centre is a mean and needn't be a level. Weight in a distant band can pull a mark far out, and the centre too.", "The U lowers the filled states of the shell that it acts on and raises the empty ones, so these figures depend on its size.", "The shares of the highest filled and the lowest empty state are means over any states that are degenerate with them. Those within 0.3 eV can differ, since a flatter band nearby can outweigh that state.", "The rest of the states lies in shells that aren't named, such as most elements' outer s, or in no orbital, as between the atoms. Most metals' empty p shells aren't projected on, so their neighbours' counts and shares take in part of that weight.", "The empty d shell of Sr is projected on for the shares, and not for the counts.", "The d shell of Sr is wide enough to take in part of the neighbours' states, so its weight in the filled states can be too high.", "The remaining notes are on the crystal's structure and ground state.", "In our tests on five chlorides and bromides, the gap in r²SCAN with a U was up to 1.5 eV too narrow.", "r²SCAN+U+rVV10 can choose the wrong magnetic order, or give one to a crystal that really has none."], "caution": "The crystal's structure or ground state is in some doubt; see the notes after the results.", "values": {"filled_shells": {"K 3p": {"electrons_per_atom": 6.0, "centre_eV": -11.81, "lower_mark_eV": -11.9, "upper_mark_eV": -11.8}, "Mn 3d": {"electrons_per_atom": 5.2, "centre_eV": -2.49, "lower_mark_eV": -3.6, "upper_mark_eV": -0.4}, "Cl 3p": {"electrons_per_atom": 5.8, "centre_eV": -1.79, "lower_mark_eV": -3.1, "upper_mark_eV": -1.0}}, "shares_within_0.3_eV_of_the_valence_band_top_percent": {"Cl 3p": 59, "Mn 3d": 36, "Sr 4d": 2, "the rest": 3}, "shares_within_0.3_eV_of_the_conduction_band_bottom_percent": {"Mn 3d": 89, "Sr 4d": 3, "Cl 3p": 2, "the rest": 6}, "shares_of_the_highest_filled_state_percent": {"Cl 3p": 62, "Mn 3d": 36, "the rest": 2}, "shares_of_the_lowest_empty_state_percent": {"Mn 3d": 82, "Sr 4d": 8, "Cl 3p": 1, "the rest": 9}}, "structure": {"cell": {"a": 7.099, "b": 7.518, "c": 12.438, "beta": 124.12}, "sites": [["K", "4e", 0.279, 0.0765, 0.7527], ["Sr", "2a", 0, 0, 0], ["Mn", "2d", 0.5, 0, 0.5], ["Cl", "4e", 0.1613, 0.0285, 0.2666], ["Cl", "4e", 0.2587, 0.6821, 0.0521], ["Cl", "4e", 0.3798, 0.2111, 0.0552]], "relaxed_in": "r²SCAN+U+rVV10 (U = 1.7 eV on Mn)", "starting_structure": "a calculated one from the Alexandria database"}, "ground_state": {"method": "r²SCAN+U+rVV10", "program": "our DFT code", "energy_above_hull_meV_per_atom": 31, "magnetic_order": "antiferromagnetic", "kind_of_order_is_decided_in_this_method": false}, "notes_on_the_results": {"notes": ["The highest energy at which K 3p holds most of the states is −11.74 eV, and the next band begins 7.80 eV above that.", "The remaining notes are on the crystal's structure and ground state.", "The magnetic order is undecided, since the lowest states are too close to rank with confidence. The spins lie 7.1 Å or more apart and hardly couple, so they would be paramagnetic at all but the lowest temperatures."]}, "run_times": {"this_property": ["Our DFT code, r²SCAN+U+rVV10 single point with density of states, 2 runs (20 atoms, 48 k-points, 384-point k-mesh for the density of states, spin-polarised): 4.9 to 14 min each on 16 vCPUs (Intel Xeon).", "Of these, the runs added for the analysis of the shells (methods run: r²SCAN+U+rVV10) used 78 vCPU-minutes.", "Of these, the runs added for the analysis of the band edges (methods run: r²SCAN+U+rVV10) used 3.6 vCPU-hours.", "A calculation may also rest on runs that weren't added for it."]}}